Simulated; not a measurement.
{"material": "amorphous Al₂Hf₂O₇ on Ge", "family": "amorphous insulators on silicon, germanium and other cubic channels", "design": {"channel": "Ge", "host": "Hf", "guest": "Al", "share": 0.5, "nitrogen": 0}, "what": "one periodic stack of amorphous Al₂Hf₂O₇ and Ge(001), with two interfaces", "formula": "Al24Hf24Ge88O100", "method": "A stack is periodic, with two abrupt interfaces on Ge(001), and has no native oxide, interlayer, hydrogen or fixed charge. The insulator has just enough extra anions to take the electrons of the faces' cut bonds. The insulator was melted and quenched between the faces by the learned potential PET-MAD, with every mass set to 25 u, under restraints that keep the channel whole, its back bonds free of anions, the anions apart and the film unpolarised. Then r²SCAN relaxed it for up to about eight steps at one k-point, with the channel's inner planes held, and lined up the two sides by the potentials at their atoms. The insulator's edges are medians over 6 cells of the glass alone, which PET-MAD quenched and r²SCAN relaxed. They are from PBE0 with 1/ε∞ of exact exchange, in one snapshot of PET-MAD's zero-point and 300 K vibrations. The channel's edges are HSE06's at r²SCAN's lattice, with the valence edge raised as spin–orbit coupling raises r²SCAN's. The code is our DFT code, but for the channel's lattice and spin–orbit shift and the glass's ε∞, which are VASP's.", "check_against_measurements": {"summary": "This method failed its check, against internal photoemission from one group on 12 channels and photoemission from seven groups on silicon. Between channels, a change in the insulator's conduction edge over the channel's valence edge was 0.68 eV off (root mean square), where 0.5 was allowed and predicting no change gives 0.70. A change of insulator was 0.69 eV off for electrons, against 0.64, and 0.87 for holes, against 0.92. Without silica, both were about twice as far off as predicting no change. Against internal photoemission, the conduction edges of insulators other than silica lay 0.5 eV too low on silicon, on average, and 0.5 eV too high on germanium. Barriers for holes were 0.7 eV too high on average, and Al₂O₃'s and HfO₂'s on silicon 0.9 to 2.3 eV too high. Nine of the alloy channels weren't compared, SiGe among them. The channel's gap, which the barrier for electrons subtracts, is unchecked, as are the density, the permittivity and the bonds.", "properties": {}}, "caveats": ["The potential feels no long-range field, and it sets where the ions near the interface end up, and so the interface's dipole. Melting eight pairs again in r²SCAN moved their mean barriers by up to 0.7 eV, and the standard errors leave that out.", "A stack has a gap if r²SCAN gives it over 0.3 eV at its one k-point. The others are averaged in, and the mean is unsound if they are the majority.", "By our own rule, a cell is partly crystallised if its cations' strongest Bragg peak is over half a perfect crystal's. Glassy ones have 0.15 to 0.4 of it, and some lie between.", "The hybrid's gaps of these glasses can miss those of real films by about 2 eV either way. Silica's is 9.9 eV against a measured 8.9 (Afanas'ev and Stesmans, 2000)."], "against_photoemission": "This very pair wasn't compared. In the check's Al₂O₃ on Ge, the insulator's conduction edge over the channel's valence edge is 0.58 eV above one group's measured value, and the barrier for holes is 0.48 eV above what follows from that group's gap of the insulator. In the check's HfO₂ on Ge, the insulator's conduction edge over the channel's valence edge is 0.52 eV above one group's measured value, and the barrier for holes is within 0.1 eV of what follows from that group's gap of the insulator. In the check's Hf₂La₂O₇ on Ge, the insulator's conduction edge over the channel's valence edge is 0.71 eV above one group's measured value, and the barrier for holes is 0.65 eV below what follows from that group's gap of the insulator. This design may miss by another amount.", "this_stack": {"electron_barrier_ev": 3.58, "hole_barrier_ev": 2.444, "r2scan_gap_at_one_k_point_ev": 0.399}, "mean_of_all_stacks": {"electron_barrier_ev": 3.078, "hole_barrier_ev": 2.946, "percent_with_a_gap": 90.0}, "partly_crystallised": false, "strongest_bragg_peak_of_the_cations": 0.171, "mean_atom_of_the_channel_faces": {"bonds_to_insulator_anions": 1.938, "bonds_to_insulator_cations": 0.0, "bonds_along_the_face": 0.125, "share_with_under_four_bonds": 0.0}, "largest_force_left_ev_angstrom": 0.658, "quench_ps": 13.8, "structure_from_learned_potential": {"lattice_angstrom": [[11.361, 0.0, 0.0], [0.0, 11.361, 0.0], [0.0, 0.0, 30.643]], "sites_fractional": [["Ge", 0.9792, 0.9831, 0.4632], ["Ge", 0.2953, 0.2902, 0.4608], ["Ge", 0.0135, 0.5206, 0.4628], ["Ge", 0.2339, 0.7182, 0.4696], ["Ge", 0.5319, 0.0066, 0.464], ["Ge", 0.7439, 0.2174, 0.4675], ["Ge", 0.4519, 0.4505, 0.4564], ["Ge", 0.7648, 0.7726, 0.4698], ["Ge", 0.1274, 0.3751, 0.419], ["Ge", 0.3804, 0.1209, 0.4212], ["Ge", 0.1282, 0.8672, 0.422], ["Ge", 0.3692, 0.6183, 0.4164], ["Ge", 0.6302, 0.3681, 0.4217], ["Ge", 0.8753, 0.1204, 0.4146], ["Ge", 0.6313, 0.8704, 0.4156], ["Ge", 0.8745, 0.6345, 0.4194], ["Ge", 0.0011, 0.2511, 0.3721], ["Ge", 0.2494, 0.9982, 0.3746], ["Ge", 0.0012, 0.7526, 0.3719], ["Ge", 0.245, 0.4986, 0.3695], ["Ge", 0.5037, 0.2466, 0.3723], ["Ge", 0.7502, 0.9978, 0.369], ["Ge", 0.4981, 0.7473, 0.3723], ["Ge", 0.7505, 0.5015, 0.3744], ["Ge", 0.125, 0.125, 0.3244], ["Ge", 0.375, 0.375, 0.3244], ["Ge", 0.125, 0.625, 0.3244], ["Ge", 0.375, 0.875, 0.3244], ["Ge", 0.625, 0.125, 0.3244], ["Ge", 0.875, 0.375, 0.3244], ["Ge", 0.625, 0.625, 0.3244], ["Ge", 0.875, 0.875, 0.3244], ["Ge", 0.0, 0.0, 0.2781], ["Ge", 0.25, 0.25, 0.2781], ["Ge", 0.0, 0.5, 0.2781], ["Ge", 0.25, 0.75, 0.2781], ["Ge", 0.5, 0.0, 0.2781], ["Ge", 0.75, 0.25, 0.2781], ["Ge", 0.5, 0.5, 0.2781], ["Ge", 0.75, 0.75, 0.2781], ["Ge", 0.125, 0.375, 0.2317], ["Ge", 0.375, 0.125, 0.2317], ["Ge", 0.125, 0.875, 0.2317], ["Ge", 0.375, 0.625, 0.2317], ["Ge", 0.625, 0.375, 0.2317], ["Ge", 0.875, 0.125, 0.2317], ["Ge", 0.625, 0.875, 0.2317], ["Ge", 0.875, 0.625, 0.2317], ["Ge", 0.0, 0.25, 0.1854], ["Ge", 0.25, 0.0, 0.1854], ["Ge", 0.0, 0.75, 0.1854], ["Ge", 0.25, 0.5, 0.1854], ["Ge", 0.5, 0.25, 0.1854], ["Ge", 0.75, 0.0, 0.1854], ["Ge", 0.5, 0.75, 0.1854], ["Ge", 0.75, 0.5, 0.1854], ["Ge", 0.125, 0.125, 0.139], ["Ge", 0.375, 0.375, 0.139], ["Ge", 0.125, 0.625, 0.139], ["Ge", 0.375, 0.875, 0.139], ["Ge", 0.625, 0.125, 0.139], ["Ge", 0.875, 0.375, 0.139], ["Ge", 0.625, 0.625, 0.139], ["Ge", 0.875, 0.875, 0.139], ["Ge", 0.0042, 0.9984, 0.0936], ["Ge", 0.2575, 0.2451, 0.094], ["Ge", 0.0069, 0.4959, 0.0913], ["Ge", 0.2522, 0.747, 0.0883], ["Ge", 0.5027, 0.0003, 0.091], ["Ge", 0.7491, 0.2541, 0.093], ["Ge", 0.4847, 0.5167, 0.0929], ["Ge", 0.755, 0.7511, 0.0915], ["Ge", 0.1383, 0.367, 0.0477], ["Ge", 0.3827, 0.1302, 0.0442], ["Ge", 0.1343, 0.8847, 0.0447], ["Ge", 0.3702, 0.6272, 0.0337], ["Ge", 0.6287, 0.4033, 0.0549], ["Ge", 0.8814, 0.1273, 0.0503], ["Ge", 0.6356, 0.883, 0.0444], ["Ge", 0.8952, 0.6362, 0.0469], ["Ge", 0.0227, 0.227, 0.0041], ["Ge", 0.2421, 0.021, 0.9955], ["Ge", 0.998, 0.7783, 0.9977], ["Ge", 0.2686, 0.4525, 0.9913], ["Ge", 0.5105, 0.2828, 0.008], ["Ge", 0.7847, 0.9964, 0.9997], ["Ge", 0.4874, 0.7939, 0.9956], ["Ge", 0.7451, 0.5344, 0.0071], ["O", 0.1793, 0.5919, 0.8733], ["O", 0.9265, 0.4376, 0.6661], ["Al", 0.1809, 0.7066, 0.9129], ["Hf", 0.8777, 0.0378, 0.5599], ["Al", 0.6405, 0.9973, 0.6131], ["O", 0.3942, 0.4132, 0.8932], ["O", 0.1643, 0.617, 0.6326], ["Al", 0.4644, 0.5029, 0.5631], ["O", 0.5898, 0.5506, 0.6735], ["Al", 0.1419, 0.6702, 0.8242], ["O", 0.9856, 0.4366, 0.8841], ["O", 0.5953, 0.2722, 0.8738], ["O", 0.445, 0.0721, 0.716], ["Hf", 0.7021, 0.4549, 0.6275], ["O", 0.9874, 0.9925, 0.8988], ["O", 0.3959, 0.6175, 0.8469], ["O", 0.2403, 0.7642, 0.794], ["O", 0.3623, 0.6381, 0.6732], ["Al", 0.4459, 0.1483, 0.7703], ["O", 0.9242, 0.6925, 0.6468], ["Al", 0.1249, 0.073, 0.908], ["O", 0.5656, 0.0023, 0.8728], ["Al", 0.8783, 0.1863, 0.8305], ["O", 0.3767, 0.9898, 0.5657], ["Al", 0.6467, 0.8013, 0.7398], ["O", 0.5919, 0.4599, 0.8048], ["O", 0.014, 0.3557, 0.7543], ["O", 0.7453, 0.4337, 0.8862], ["O", 0.1537, 0.3642, 0.6335], ["O", 0.1013, 0.8709, 0.6233], ["Hf", 0.2824, 0.4849, 0.6489], ["Hf", 0.8587, 0.4336, 0.7606], ["O", 0.8856, 0.0827, 0.7438], ["O", 0.1099, 0.1133, 0.9778], ["O", 0.8396, 0.5439, 0.8136], ["O", 0.5178, 0.8969, 0.5026], ["O", 0.6339, 0.305, 0.6571], ["O", 0.5632, 0.8133, 0.795], ["Al", 0.5143, 0.1477, 0.8547], ["O", 0.2706, 0.2642, 0.5156], ["Al", 0.3007, 0.4933, 0.8607], ["O", 0.029, 0.1993, 0.6789], ["O", 0.0483, 0.3132, 0.5634], ["O", 0.594, 0.2819, 0.9571], ["Hf", 0.8576, 0.7065, 0.7751], ["O", 0.1669, 0.5644, 0.7831], ["O", 0.8389, 0.3737, 0.5909], ["Al", 0.2961, 0.9842, 0.7201], ["O", 0.4416, 0.5827, 0.7566], ["O", 0.4176, 0.3977, 0.6785], ["Hf", 0.2406, 0.784, 0.6535], ["O", 0.8328, 0.2288, 0.5147], ["O", 0.8004, 0.0524, 0.8403], ["O", 0.9664, 0.2891, 0.956], ["Hf", 0.9417, 0.8226, 0.8697], ["Al", 0.675, 0.3693, 0.8384], ["O", 0.681, 0.6416, 0.9722], ["O", 0.1976, 0.0437, 0.856], ["O", 0.5633, 0.8188, 0.6913], ["O", 0.9398, 0.9493, 0.6706], ["O", 0.3148, 0.83, 0.7149], ["Hf", 0.273, 0.9085, 0.8268], ["O", 0.9513, 0.1218, 0.607], ["O", 0.008, 0.0453, 0.5134], ["O", 0.701, 0.6446, 0.6121], ["O", 0.9977, 0.723, 0.8172], ["O", 0.7972, 0.3064, 0.8092], ["Al", 0.4728, 0.3045, 0.917], ["O", 0.2262, 0.3919, 0.8264], ["O", 0.273, 0.9913, 0.6597], ["Al", 0.8355, 0.0441, 0.8997], ["O", 0.174, 0.4456, 0.947], ["O", 0.5904, 0.6812, 0.8746], ["Hf", 0.5454, 0.6316, 0.8076], ["Hf", 0.0255, 0.5864, 0.6767], ["O", 0.3917, 0.3524, 0.9769], ["Al", 0.4356, 0.7125, 0.8922], ["Al", 0.0712, 0.3554, 0.9181], ["Hf", 0.2078, 0.2172, 0.829], ["O", 0.8579, 0.8951, 0.4837], ["O", 0.608, 0.8488, 0.5948], ["O", 0.8013, 0.4222, 0.9752], ["Al", 0.9092, 0.3485, 0.5399], ["O", 0.1436, 0.0359, 0.7212], ["O", 0.3337, 0.439, 0.5858], ["Hf", 0.6627, 0.9608, 0.8138], ["O", 0.5359, 0.8112, 0.9381], ["Al", 0.871, 0.5216, 0.8695], ["Hf", 0.4278, 0.8313, 0.5546], ["Hf", 0.0927, 0.0437, 0.6512], ["Hf", 0.7708, 0.3015, 0.9315], ["O", 0.8589, 0.668, 0.8931], ["Al", 0.5655, 0.9802, 0.6938], ["O", 0.4705, 0.6511, 0.5791], ["O", 0.858, 0.8647, 0.5856], ["O", 0.509, 0.0472, 0.6399], ["O", 0.3294, 0.0109, 0.7788], ["O", 0.1872, 0.1202, 0.6011], ["Hf", 0.2279, 0.2829, 0.5782], ["O", 0.861, 0.2039, 0.8887], ["O", 0.7182, 0.4136, 0.7275], ["O", 0.0252, 0.1749, 0.813], ["O", 0.4922, 0.2777, 0.7399], ["O", 0.373, 0.2183, 0.6191], ["O", 0.7132, 0.064, 0.5711], ["Hf", 0.9831, 0.3068, 0.6285], ["O", 0.1366, 0.8095, 0.8698], ["O", 0.4114, 0.9339, 0.9861], ["Al", 0.7334, 0.7618, 0.5764], ["O", 0.8735, 0.8704, 0.9846], ["O", 0.6279, 0.1204, 0.4826], ["Hf", 0.5476, 0.4485, 0.7273], ["O", 0.325, 0.7004, 0.9325], ["O", 0.7076, 0.0018, 0.6671], ["O", 0.2057, 0.251, 0.7633], ["O", 0.8084, 0.8312, 0.8226], ["O", 0.8089, 0.8241, 0.7295], ["O", 0.5887, 0.4352, 0.5838], ["O", 0.9323, 0.5858, 0.7363], ["O", 0.7261, 0.7235, 0.5209], ["O", 0.0583, 0.7361, 0.9473], ["Hf", 0.4849, 0.2341, 0.6703], ["O", 0.3859, 0.1933, 0.8245], ["Hf", 0.532, 0.6979, 0.6401], ["Al", 0.3464, 0.061, 0.6139], ["O", 0.771, 0.0902, 0.9522], ["O", 0.4325, 0.1507, 0.9105], ["Hf", 0.2728, 0.6575, 0.7382], ["O", 0.296, 0.769, 0.517], ["O", 0.5752, 0.1131, 0.8018], ["O", 0.2497, 0.9984, 0.9367], ["O", 0.388, 0.8124, 0.6212], ["O", 0.9246, 0.4625, 0.503], ["Al", 0.822, 0.9757, 0.7085], ["Al", 0.9508, 0.8342, 0.6322], ["O", 0.6838, 0.6572, 0.7615], ["O", 0.6549, 0.9659, 0.7454], ["O", 0.3881, 0.8586, 0.8722], ["O", 0.786, 0.8878, 0.9041], ["Al", 0.1647, 0.4119, 0.7643], ["O", 0.4716, 0.5073, 0.5072], ["O", 0.2033, 0.485, 0.7117], ["Hf", 0.4331, 0.9748, 0.9198], ["Hf", 0.7059, 0.7362, 0.9179], ["Hf", 0.0391, 0.1675, 0.7439], ["O", 0.1395, 0.2286, 0.8952], ["O", 0.1217, 0.6166, 0.4862], ["O", 0.1293, 0.7155, 0.7059]]}, "structure_after_r2scan": {"lattice_angstrom": [[11.361, 0.0, 0.0], [0.0, 11.361, 0.0], [0.0, 0.0, 30.643]], "sites_fractional": [["Ge", 0.9752, 0.9766, 0.4646], ["Ge", 0.2919, 0.2839, 0.4599], ["Ge", 0.0076, 0.5095, 0.4611], ["Ge", 0.226, 0.7066, 0.4686], ["Ge", 0.5237, 0.9973, 0.4634], ["Ge", 0.7373, 0.2089, 0.466], ["Ge", 0.4451, 0.4459, 0.4555], ["Ge", 0.7597, 0.7656, 0.4692], ["Ge", 0.1254, 0.3681, 0.4175], ["Ge", 0.3768, 0.1167, 0.4197], ["Ge", 0.1248, 0.8632, 0.4222], ["Ge", 0.3669, 0.6145, 0.4149], ["Ge", 0.6272, 0.3668, 0.422], ["Ge", 0.8756, 0.1155, 0.4142], ["Ge", 0.6271, 0.8634, 0.4146], ["Ge", 0.8705, 0.629, 0.4186], ["Ge", 0.9983, 0.2476, 0.3712], ["Ge", 0.2467, 0.9946, 0.3741], ["Ge", 0.9978, 0.7504, 0.3724], ["Ge", 0.2416, 0.4954, 0.3693], ["Ge", 0.5023, 0.2444, 0.3728], ["Ge", 0.7472, 0.9944, 0.3699], ["Ge", 0.4946, 0.7439, 0.3711], ["Ge", 0.7475, 0.4976, 0.3737], ["Ge", 0.125, 0.125, 0.3244], ["Ge", 0.375, 0.375, 0.3244], ["Ge", 0.125, 0.625, 0.3244], ["Ge", 0.375, 0.875, 0.3244], ["Ge", 0.625, 0.125, 0.3244], ["Ge", 0.875, 0.375, 0.3244], ["Ge", 0.625, 0.625, 0.3244], ["Ge", 0.875, 0.875, 0.3244], ["Ge", 0.0, 0.0, 0.2781], ["Ge", 0.25, 0.25, 0.2781], ["Ge", 0.0, 0.5, 0.2781], ["Ge", 0.25, 0.75, 0.2781], ["Ge", 0.5, 0.0, 0.2781], ["Ge", 0.75, 0.25, 0.2781], ["Ge", 0.5, 0.5, 0.2781], ["Ge", 0.75, 0.75, 0.2781], ["Ge", 0.125, 0.375, 0.2317], ["Ge", 0.375, 0.125, 0.2317], ["Ge", 0.125, 0.875, 0.2317], ["Ge", 0.375, 0.625, 0.2317], ["Ge", 0.625, 0.375, 0.2317], ["Ge", 0.875, 0.125, 0.2317], ["Ge", 0.625, 0.875, 0.2317], ["Ge", 0.875, 0.625, 0.2317], ["Ge", 0.0, 0.25, 0.1854], ["Ge", 0.25, 0.0, 0.1854], ["Ge", 0.0, 0.75, 0.1854], ["Ge", 0.25, 0.5, 0.1854], ["Ge", 0.5, 0.25, 0.1854], ["Ge", 0.75, 0.0, 0.1854], ["Ge", 0.5, 0.75, 0.1854], ["Ge", 0.75, 0.5, 0.1854], ["Ge", 0.125, 0.125, 0.139], ["Ge", 0.375, 0.375, 0.139], ["Ge", 0.125, 0.625, 0.139], ["Ge", 0.375, 0.875, 0.139], ["Ge", 0.625, 0.125, 0.139], ["Ge", 0.875, 0.375, 0.139], ["Ge", 0.625, 0.625, 0.139], ["Ge", 0.875, 0.875, 0.139], ["Ge", 0.9998, 0.0024, 0.0933], ["Ge", 0.2565, 0.2476, 0.0924], ["Ge", 0.0031, 0.4985, 0.0925], ["Ge", 0.25, 0.748, 0.0894], ["Ge", 0.4995, 0.0004, 0.0908], ["Ge", 0.7457, 0.2563, 0.0938], ["Ge", 0.4827, 0.5165, 0.093], ["Ge", 0.7511, 0.7523, 0.0929], ["Ge", 0.131, 0.3722, 0.0474], ["Ge", 0.3815, 0.1293, 0.0419], ["Ge", 0.1296, 0.8831, 0.0459], ["Ge", 0.3629, 0.6267, 0.0333], ["Ge", 0.6223, 0.3997, 0.0547], ["Ge", 0.8723, 0.1301, 0.049], ["Ge", 0.6302, 0.8784, 0.0447], ["Ge", 0.8881, 0.6359, 0.0489], ["Ge", 0.0187, 0.2304, 0.0052], ["Ge", 0.2308, 0.0216, 0.9968], ["Ge", 0.9919, 0.7741, 0.0006], ["Ge", 0.2605, 0.455, 0.99], ["Ge", 0.5069, 0.2837, 0.0058], ["Ge", 0.7797, 0.9862, 0.0014], ["Ge", 0.4806, 0.792, 0.9962], ["Ge", 0.7384, 0.5331, 0.01], ["O", 0.1494, 0.5898, 0.8742], ["O", 0.9052, 0.4291, 0.6619], ["Al", 0.1603, 0.7076, 0.9123], ["Hf", 0.8547, 0.0363, 0.5583], ["Al", 0.6197, 0.9878, 0.6122], ["O", 0.4047, 0.4213, 0.9008], ["O", 0.1439, 0.6095, 0.6289], ["Al", 0.4452, 0.4934, 0.5612], ["O", 0.5671, 0.5356, 0.6705], ["Al", 0.1226, 0.6398, 0.8208], ["O", 0.9476, 0.4179, 0.8913], ["O", 0.5733, 0.2623, 0.8671], ["O", 0.4233, 0.0576, 0.7152], ["Hf", 0.6813, 0.4424, 0.6235], ["O", 0.9646, 0.979, 0.8977], ["O", 0.3719, 0.6037, 0.8497], ["O", 0.2193, 0.7399, 0.7938], ["O", 0.3397, 0.6265, 0.6723], ["Al", 0.4233, 0.1371, 0.7684], ["O", 0.901, 0.6865, 0.643], ["Al", 0.1071, 0.046, 0.9043], ["O", 0.5422, 0.9917, 0.8705], ["Al", 0.8557, 0.1738, 0.831], ["O", 0.3554, 0.9787, 0.5644], ["Al", 0.627, 0.7871, 0.7395], ["O", 0.5753, 0.4527, 0.8026], ["O", 0.9816, 0.3386, 0.7478], ["O", 0.7271, 0.436, 0.8832], ["O", 0.1369, 0.3515, 0.631], ["O", 0.081, 0.8621, 0.6219], ["Hf", 0.2619, 0.4766, 0.6446], ["Hf", 0.8313, 0.4216, 0.7573], ["O", 0.8631, 0.0683, 0.7425], ["O", 0.0992, 0.1082, 0.9841], ["O", 0.8293, 0.5322, 0.8106], ["O", 0.5072, 0.8914, 0.5029], ["O", 0.6095, 0.2937, 0.653], ["O", 0.5411, 0.8002, 0.794], ["Al", 0.4912, 0.137, 0.8515], ["O", 0.2604, 0.2543, 0.5137], ["Al", 0.2786, 0.4872, 0.8797], ["O", 0.0108, 0.1894, 0.6783], ["O", 0.0326, 0.3014, 0.5613], ["O", 0.5855, 0.2839, 0.9554], ["Hf", 0.8409, 0.6948, 0.7721], ["O", 0.1522, 0.5289, 0.7829], ["O", 0.8211, 0.3637, 0.5877], ["Al", 0.2761, 0.97, 0.7197], ["O", 0.4184, 0.571, 0.7552], ["O", 0.3922, 0.386, 0.6767], ["Hf", 0.2197, 0.7737, 0.6517], ["O", 0.8218, 0.213, 0.5146], ["O", 0.7757, 0.042, 0.8408], ["O", 0.9801, 0.2973, 0.9555], ["Hf", 0.9216, 0.8148, 0.8659], ["Al", 0.6564, 0.3624, 0.8368], ["O", 0.6746, 0.635, 0.9728], ["O", 0.1835, 0.0315, 0.8531], ["O", 0.5418, 0.805, 0.6911], ["O", 0.9193, 0.9407, 0.6692], ["O", 0.2912, 0.8155, 0.7143], ["Hf", 0.252, 0.8883, 0.8259], ["O", 0.9292, 0.1139, 0.6062], ["O", 0.9981, 0.0354, 0.5154], ["O", 0.6802, 0.6331, 0.6099], ["O", 0.9835, 0.7081, 0.8154], ["O", 0.7789, 0.2969, 0.809], ["Al", 0.4777, 0.2961, 0.9131], ["O", 0.1884, 0.3722, 0.8566], ["O", 0.2525, 0.9794, 0.6593], ["Al", 0.8114, 0.0313, 0.9008], ["O", 0.1884, 0.4436, 0.9387], ["O", 0.5728, 0.6715, 0.8728], ["Hf", 0.5173, 0.6191, 0.8077], ["Hf", 0.0017, 0.5791, 0.6723], ["O", 0.3729, 0.3469, 0.9847], ["Al", 0.4192, 0.7027, 0.8929], ["Al", 0.0834, 0.3485, 0.9098], ["Hf", 0.1855, 0.2099, 0.8313], ["O", 0.8481, 0.8916, 0.481], ["O", 0.5892, 0.8384, 0.5931], ["O", 0.7997, 0.4177, 0.9811], ["Al", 0.8958, 0.3378, 0.5381], ["O", 0.1255, 0.0283, 0.7214], ["O", 0.3156, 0.4267, 0.583], ["Hf", 0.6407, 0.9489, 0.8125], ["O", 0.5187, 0.7952, 0.9375], ["Al", 0.8543, 0.5193, 0.8658], ["Hf", 0.4138, 0.8229, 0.5545], ["Hf", 0.0735, 0.0338, 0.6506], ["Hf", 0.8113, 0.3277, 0.9269], ["O", 0.8456, 0.6598, 0.8909], ["Al", 0.5445, 0.9666, 0.6931], ["O", 0.4495, 0.6392, 0.5794], ["O", 0.8368, 0.8608, 0.5837], ["O", 0.4873, 0.0348, 0.639], ["O", 0.3085, 0.9931, 0.7783], ["O", 0.1668, 0.1079, 0.6001], ["Hf", 0.2113, 0.2688, 0.5762], ["O", 0.8427, 0.1887, 0.8899], ["O", 0.6919, 0.3986, 0.7246], ["O", 0.0022, 0.165, 0.8126], ["O", 0.4688, 0.2656, 0.7374], ["O", 0.353, 0.2056, 0.6168], ["O", 0.6901, 0.0581, 0.5705], ["Hf", 0.9662, 0.2959, 0.627], ["O", 0.115, 0.8136, 0.8714], ["O", 0.4061, 0.9302, 0.9851], ["Al", 0.7166, 0.7527, 0.5756], ["O", 0.8721, 0.8664, 0.985], ["O", 0.6257, 0.1076, 0.479], ["Hf", 0.5218, 0.4374, 0.725], ["O", 0.3042, 0.6834, 0.9311], ["O", 0.6859, 0.9885, 0.6657], ["O", 0.1813, 0.2593, 0.767], ["O", 0.7935, 0.8236, 0.8184], ["O", 0.7888, 0.8089, 0.7262], ["O", 0.5723, 0.4237, 0.578], ["O", 0.9112, 0.5714, 0.7328], ["O", 0.7155, 0.7151, 0.5196], ["O", 0.0483, 0.7225, 0.9513], ["Hf", 0.4632, 0.2223, 0.6681], ["O", 0.3624, 0.1866, 0.8217], ["Hf", 0.5127, 0.6859, 0.6395], ["Al", 0.3255, 0.048, 0.6131], ["O", 0.7515, 0.0653, 0.9536], ["O", 0.4169, 0.1457, 0.9086], ["Hf", 0.2512, 0.6432, 0.7357], ["O", 0.2858, 0.7584, 0.5159], ["O", 0.5508, 0.0981, 0.799], ["O", 0.2316, 0.9876, 0.9379], ["O", 0.3686, 0.8029, 0.6204], ["O", 0.9126, 0.4449, 0.4982], ["Al", 0.7992, 0.9618, 0.7068], ["Al", 0.9301, 0.8284, 0.6297], ["O", 0.666, 0.6452, 0.7623], ["O", 0.6368, 0.9517, 0.7442], ["O", 0.3671, 0.848, 0.8728], ["O", 0.7655, 0.8729, 0.9022], ["Al", 0.1269, 0.3998, 0.7521], ["O", 0.4442, 0.5105, 0.5055], ["O", 0.1701, 0.4784, 0.7049], ["Hf", 0.4152, 0.9691, 0.9189], ["Hf", 0.6885, 0.7223, 0.9166], ["Hf", 0.0129, 0.1522, 0.7433], ["O", 0.1134, 0.1992, 0.8969], ["O", 0.1146, 0.6047, 0.4848], ["O", 0.1061, 0.7031, 0.7041]]}, "definitions": "The barrier for holes is the channel's valence edge less the insulator's, and that for electrons is the insulator's conduction edge less the channel's. By our own rule, the glass's valence edge passes over one filled level for every 20 anions, which in oxides usually puts it 0.2 to 0.7 eV under the highest, and with nitrogen can put it further. Its conduction edge passes over up to as many empty levels that are spread over fewer than ten atoms.", "run_times": ["r²SCAN and HSE06 on the channel's crystal in our DFT code (8 atoms): 44 s on 16 vCPUs (Intel Xeon).", "melt, quench and vibrations of the glass with PET-MAD, 6 runs (110 atoms): 1,183 to 3,055 s each on 4 vCPUs (AMD EPYC, Intel Xeon).", "r²SCAN relaxation of the glass in our DFT code, 6 runs (110 atoms): 103 to 421 s each on 16 vCPUs (AMD EPYC, Intel Xeon).", "levels of the glass in our DFT code, once with HSE06 and twice with dielectric-dependent PBE0, 6 runs (110 atoms): 289 to 497 s each on 16 vCPUs (AMD EPYC).", "melt and quench of the insulator on the channel with PET-MAD, 10 runs (236 atoms): 533 to 1,463 s each on 16 vCPUs (AMD EPYC, Intel Xeon).", "r²SCAN relaxation of the stack in our DFT code, 10 runs (236 atoms): 237 to 532 s each on 16 vCPUs (AMD EPYC, Intel Xeon)."]}